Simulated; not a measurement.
{"formula": "InGaP2", "space_group": "R3m", "property": "band gap", "method": {"name": "HSE06, without phonons or spin–orbit coupling, but for the values that name the coupling", "program": "dft", "known_error": "In our tests on 150 semiconductors to which it gave 1 to 4 eV, HSE06 missed the measured gap by 0.3 eV on average, and was up to about 1 eV too narrow in ionic ones."}, "caution": "The crystal's structure or ground state is in some doubt; see the notes after the results.", "structure": {"cell": {"a": 4.014, "c": 19.761}, "sites": [["In", "3a", 0, 0, 0], ["Ga", "3a", 0, 0, 0.4997], ["P", "3a", 0, 0, 0.1293], ["P", "3a", 0, 0, 0.6187]], "relaxed_in": "r²SCAN", "starting_structure": "a calculated one from the Materials Project"}, "values": {"band_gap_eV": 1.49, "gap_type": "direct", "valence_top_at": "Γ", "conduction_bottom_at": "Γ", "least_direct_gap_eV": 1.49, "band_gap_with_spin_orbit_eV": 1.46}, "measured": ["Measured: band gap 1.8 eV (CuPt-ordered, 298 K, approximate, spontaneously ordered sample).", "Measured: band gap 1.8 eV (CuPt-ordered, 298 K, spontaneously ordered sample, approximate value).", "Measured: band gap 1.85 eV (CuPt-ordered, 298 K, ordered alloy, smallest gap observed)."], "ground_state": {"method": "r²SCAN", "program": "dft", "energy_above_hull_meV_per_atom": 42, "band_gap_eV": 1.09, "magnetic_order": "none"}, "notes_on_the_results": {"notes": ["The gap with spin–orbit coupling is HSE06's, less the 0.03 eV that the coupling takes from the gap in r²SCAN on this structure.", "The remaining notes are on the crystal's structure and ground state.", "Another structure of this formula, one from Alexandria in space group I-42d, lies 30 meV per atom below the crystal."]}, "run_times": {"this_property": ["HSE06 single point with band energies (4 atoms, 196 k-points, bands at 1 k-point): 15 s on 16 vCPUs (AMD EPYC).", "r²SCAN+SOC single point with band energies (4 atoms, 108 k-points, with a search for the band edges over many further k-points): 7 s on 16 vCPUs (AMD EPYC).", "Together these used 5.9 vCPU-minutes.", "Of these, the runs added for a study of the band edges with spin–orbit coupling (methods run: r²SCAN+SOC) used 1.9 vCPU-minutes.", "A calculation may also rest on runs that weren't added for it."]}}